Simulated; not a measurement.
{"material": "amorphous Ti₀.₆Hf₀.₄O₂ on Ge", "family": "amorphous insulators on silicon, germanium and other cubic channels", "design": {"channel": "Ge", "host": "Ti", "guest": "Hf", "share": 0.4, "nitrogen": 0}, "what": "one cell of amorphous Ti₀.₆Hf₀.₄O₂", "formula": "Hf14Ti21O70", "method": "Quenched from the melt with the learned potential PET-MAD, which also gave the vibrations, and relaxed with its cell in r²SCAN (our DFT code). The gap with vibrations is from one snapshot, so its difference from the gap at rest is noisy. A gap is at Γ. It passes over one filled level for every 20 anions, and up to as many empty ones that are spread over fewer than ten atoms. The optical permittivity is from r²SCAN in VASP.", "check_against_measurements": {"summary": "This method failed its check, against internal photoemission from one group on 12 channels and photoemission from seven groups on silicon. Between channels, a change in the insulator's conduction edge over the channel's valence edge was 0.68 eV off (root mean square), where 0.5 was allowed and predicting no change gives 0.70. A change of insulator was 0.69 eV off for electrons, against 0.64, and 0.87 for holes, against 0.92. Without silica, both were about twice as far off as predicting no change. Against internal photoemission, the conduction edges of insulators other than silica lay 0.5 eV too low on silicon, on average, and 0.5 eV too high on germanium. Barriers for holes were 0.7 eV too high on average, and Al₂O₃'s and HfO₂'s on silicon 0.9 to 2.3 eV too high. Nine of the alloy channels weren't compared, SiGe among them. The channel's gap, which the barrier for electrons subtracts, is unchecked, as are the density, the permittivity and the bonds.", "properties": {}}, "caveats": ["By our own rule, a cell is partly crystallised if its cations' strongest Bragg peak is over half a perfect crystal's. Glassy ones have 0.15 to 0.4 of it, and some lie between.", "The hybrid's gaps of these glasses can miss those of real films by about 2 eV either way. Silica's is 9.9 eV against a measured 8.9 (Afanas'ev and Stesmans, 2000)."], "quench_ps": 13.8, "partly_crystallised": false, "density_g_cm3": 5.847, "optical_permittivity_zz": 4.7, "gap_ev": {"r2scan": 3.479, "hse06": 4.631, "dielectric_dependent_pbe0": 5.039, "dielectric_dependent_pbe0_with_vibrations": 4.925}, "cations": {"Hf": {"anions_around": 6.357, "median_bond_angstrom": 2.101}, "Ti": {"anions_around": 5.571, "median_bond_angstrom": 1.928}}, "largest_force_left_ev_angstrom": 0.068, "structure_from_learned_potential": {"lattice_angstrom": [[11.067, 0.0, 0.0], [0.0, 11.067, 0.0], [0.0, 0.0, 11.067]], "sites_fractional": [["O", 0.5473, 0.3661, 0.449], ["O", 0.5068, 0.2531, 0.6718], ["O", 0.018, 0.1128, 0.5719], ["O", 0.9402, 0.126, 0.052], ["O", 0.5433, 0.8996, 0.3286], ["O", 0.769, 0.3279, 0.8533], ["O", 0.0706, 0.3231, 0.8437], ["Ti", 0.4675, 0.5787, 0.7619], ["Ti", 0.6394, 0.7429, 0.9697], ["O", 0.2419, 0.187, 0.1504], ["Ti", 0.7009, 0.6028, 0.5994], ["O", 0.3882, 0.9839, 0.6398], ["O", 0.6621, 0.5173, 0.0268], ["Ti", 0.7372, 0.5133, 0.8725], ["Ti", 0.077, 0.0283, 0.4293], ["O", 0.0389, 0.5307, 0.4671], ["Hf", 0.9708, 0.6533, 0.9942], ["O", 0.0461, 0.9865, 0.2613], ["O", 0.1618, 0.5012, 0.0123], ["O", 0.3896, 0.7019, 0.6874], ["Hf", 0.8258, 0.0991, 0.6387], ["Hf", 0.2936, 0.1074, 0.9744], ["Ti", 0.5231, 0.092, 0.6838], ["O", 0.8196, 0.5299, 0.7143], ["O", 0.3837, 0.7825, 0.4334], ["O", 0.2032, 0.3739, 0.2914], ["Ti", 0.8314, 0.8482, 0.4768], ["O", 0.4821, 0.7119, 0.0323], ["O", 0.4237, 0.0287, 0.0728], ["O", 0.1172, 0.7319, 0.2935], ["Hf", 0.4968, 0.7733, 0.2138], ["O", 0.8588, 0.9156, 0.6657], ["O", 0.362, 0.5107, 0.455], ["O", 0.8835, 0.7164, 0.3726], ["Ti", 0.5623, 0.0443, 0.9969], ["O", 0.1432, 0.7255, 0.026], ["Hf", 0.4664, 0.4675, 0.3057], ["O", 0.6779, 0.7639, 0.141], ["O", 0.447, 0.2986, 0.2234], ["Hf", 0.6219, 0.2545, 0.1689], ["O", 0.7074, 0.7589, 0.543], ["O", 0.0106, 0.8778, 0.4751], ["O", 0.9492, 0.6889, 0.6007], ["Ti", 0.0531, 0.7008, 0.4348], ["Ti", 0.9875, 0.8178, 0.702], ["Hf", 0.4163, 0.9579, 0.4574], ["Hf", 0.3061, 0.2002, 0.3272], ["O", 0.8908, 0.3567, 0.3548], ["O", 0.4623, 0.0977, 0.8511], ["O", 0.7784, 0.895, 0.311], ["Ti", 0.2138, 0.3692, 0.1178], ["O", 0.5316, 0.6295, 0.2981], ["Ti", 0.8318, 0.7641, 0.217], ["Ti", 0.3398, 0.6635, 0.5325], ["O", 0.5458, 0.5418, 0.6109], ["O", 0.0413, 0.348, 0.6008], ["O", 0.2041, 0.1331, 0.7785], ["O", 0.6139, 0.6502, 0.8153], ["O", 0.677, 0.1122, 0.752], ["O", 0.2886, 0.9351, 0.891], ["O", 0.9495, 0.8097, 0.1106], ["O", 0.0562, 0.309, 0.1025], ["Ti", 0.6144, 0.276, 0.8295], ["Hf", 0.3051, 0.6415, 0.0485], ["O", 0.5903, 0.2227, 0.9869], ["O", 0.3156, 0.7932, 0.1707], ["O", 0.9885, 0.7569, 0.8472], ["O", 0.151, 0.0138, 0.0572], ["O", 0.5737, 0.4316, 0.8261], ["O", 0.7524, 0.511, 0.4826], ["Hf", 0.9238, 0.2824, 0.9589], ["Ti", 0.9833, 0.5209, 0.6397], ["O", 0.343, 0.5098, 0.1627], ["O", 0.1303, 0.8972, 0.6858], ["O", 0.4519, 0.1002, 0.347], ["O", 0.5773, 0.0338, 0.5303], ["O", 0.6417, 0.0703, 0.155], ["O", 0.2865, 0.3029, 0.9614], ["Ti", 0.0639, 0.1273, 0.1549], ["O", 0.0915, 0.1834, 0.3432], ["O", 0.6548, 0.4283, 0.249], ["Ti", 0.256, 0.9741, 0.7447], ["O", 0.7763, 0.2602, 0.5625], ["Ti", 0.7733, 0.4734, 0.1359], ["O", 0.8777, 0.6006, 0.1643], ["O", 0.7937, 0.6811, 0.9362], ["O", 0.7912, 0.3118, 0.0995], ["O", 0.8948, 0.479, 0.9647], ["O", 0.9292, 0.1597, 0.7866], ["Ti", 0.4235, 0.3746, 0.5614], ["Hf", 0.0558, 0.3565, 0.4111], ["Ti", 0.0651, 0.2115, 0.712], ["Hf", 0.1354, 0.8516, 0.1567], ["O", 0.1854, 0.6975, 0.539], ["Hf", 0.223, 0.4369, 0.844], ["O", 0.3498, 0.5683, 0.8892], ["O", 0.243, 0.0251, 0.4237], ["O", 0.8051, 0.0246, 0.4724], ["O", 0.6955, 0.2117, 0.331], ["O", 0.3112, 0.2761, 0.4946], ["Hf", 0.6618, 0.036, 0.3505], ["O", 0.3463, 0.4414, 0.7029], ["Ti", 0.7394, 0.3474, 0.4327], ["O", 0.6263, 0.9028, 0.9381], ["O", 0.093, 0.5398, 0.7503]]}, "structure_after_r2scan": {"lattice_angstrom": [[10.9, 0.442, 0.097], [0.442, 11.204, 0.122], [0.097, 0.122, 10.774]], "sites_fractional": [["O", 0.5386, 0.3755, 0.4551], ["O", 0.4932, 0.2569, 0.6832], ["O", 0.0185, 0.1115, 0.5739], ["O", 0.9302, 0.1253, 0.0673], ["O", 0.5464, 0.8884, 0.335], ["O", 0.7732, 0.3301, 0.8465], ["O", 0.0711, 0.32, 0.8418], ["Ti", 0.4679, 0.5853, 0.7816], ["Ti", 0.6563, 0.7469, 0.9527], ["O", 0.2505, 0.1721, 0.1499], ["Ti", 0.6825, 0.621, 0.5987], ["O", 0.3992, 0.9761, 0.6588], ["O", 0.6619, 0.5391, 0.0191], ["Ti", 0.7469, 0.5118, 0.8642], ["Ti", 0.083, 0.0232, 0.4347], ["O", 0.0428, 0.5278, 0.4615], ["Hf", 0.9891, 0.6378, 0.9862], ["O", 0.0516, 0.9817, 0.267], ["O", 0.1314, 0.4893, 0.0078], ["O", 0.3582, 0.7209, 0.7253], ["Hf", 0.8372, 0.0967, 0.6442], ["Hf", 0.2939, 0.0906, 0.964], ["Ti", 0.5204, 0.0933, 0.6928], ["O", 0.8147, 0.528, 0.6988], ["O", 0.379, 0.7837, 0.4695], ["O", 0.193, 0.3639, 0.2899], ["Ti", 0.8389, 0.8482, 0.4841], ["O", 0.4879, 0.7336, 0.9958], ["O", 0.4512, 0.9913, 0.0788], ["O", 0.1335, 0.73, 0.2937], ["Hf", 0.495, 0.819, 0.1797], ["O", 0.8721, 0.915, 0.6713], ["O", 0.348, 0.52, 0.4489], ["O", 0.8934, 0.7159, 0.3715], ["Ti", 0.58, 0.0429, 0.9945], ["O", 0.1598, 0.7069, 0.0329], ["Hf", 0.4511, 0.4787, 0.294], ["O", 0.6799, 0.7656, 0.1318], ["O", 0.4447, 0.3018, 0.2335], ["Hf", 0.6226, 0.2609, 0.1678], ["O", 0.7034, 0.7728, 0.5439], ["O", 0.0201, 0.8723, 0.4793], ["O", 0.9422, 0.6938, 0.5981], ["Ti", 0.0622, 0.6946, 0.4339], ["Ti", 0.0139, 0.8134, 0.6936], ["Hf", 0.4232, 0.9532, 0.4696], ["Hf", 0.3073, 0.1977, 0.3267], ["O", 0.8762, 0.3703, 0.3516], ["O", 0.4629, 0.0877, 0.8641], ["O", 0.7821, 0.8956, 0.3093], ["Ti", 0.2063, 0.3629, 0.1115], ["O", 0.4654, 0.6453, 0.2251], ["Ti", 0.8352, 0.7626, 0.2136], ["Ti", 0.3383, 0.6566, 0.553], ["O", 0.5143, 0.5878, 0.6078], ["O", 0.036, 0.3479, 0.6012], ["O", 0.2125, 0.1307, 0.7937], ["O", 0.6212, 0.6555, 0.7965], ["O", 0.6773, 0.1172, 0.7585], ["O", 0.3029, 0.9166, 0.9041], ["O", 0.9504, 0.8017, 0.1004], ["O", 0.0512, 0.2972, 0.1032], ["Ti", 0.621, 0.2818, 0.8222], ["Hf", 0.3351, 0.6477, 0.0667], ["O", 0.5883, 0.2284, 0.9801], ["O", 0.3118, 0.8189, 0.1602], ["O", 0.0153, 0.7576, 0.8452], ["O", 0.1463, 0.0135, 0.0511], ["O", 0.5753, 0.4426, 0.8127], ["O", 0.7203, 0.5213, 0.4786], ["Hf", 0.9253, 0.2758, 0.9589], ["Ti", 0.9801, 0.5223, 0.6354], ["O", 0.3233, 0.4914, 0.1536], ["O", 0.1455, 0.9084, 0.6889], ["O", 0.4609, 0.0957, 0.3504], ["O", 0.577, 0.0373, 0.5389], ["O", 0.6491, 0.0778, 0.1551], ["O", 0.2869, 0.3011, 0.9616], ["Ti", 0.0624, 0.1256, 0.1606], ["O", 0.083, 0.179, 0.3452], ["O", 0.6382, 0.4389, 0.2428], ["Ti", 0.2954, 0.8801, 0.7505], ["O", 0.7698, 0.2633, 0.569], ["Ti", 0.7712, 0.4801, 0.134], ["O", 0.8809, 0.5964, 0.1579], ["O", 0.8103, 0.6749, 0.9122], ["O", 0.7845, 0.3193, 0.0975], ["O", 0.8905, 0.4704, 0.9641], ["O", 0.938, 0.153, 0.7973], ["Ti", 0.4065, 0.3746, 0.5613], ["Hf", 0.0439, 0.3534, 0.4103], ["Ti", 0.0776, 0.2019, 0.7213], ["Hf", 0.129, 0.8509, 0.145], ["O", 0.1746, 0.6904, 0.5676], ["Hf", 0.2179, 0.4371, 0.8458], ["O", 0.3501, 0.5539, 0.906], ["O", 0.2518, 0.0275, 0.4273], ["O", 0.8059, 0.0239, 0.4759], ["O", 0.693, 0.2138, 0.3352], ["O", 0.3027, 0.2768, 0.5002], ["Hf", 0.6594, 0.0387, 0.3515], ["O", 0.3375, 0.4676, 0.6955], ["Ti", 0.725, 0.3526, 0.4368], ["O", 0.6565, 0.9085, 0.927], ["O", 0.0744, 0.5394, 0.7633]]}, "run_times": ["r²SCAN and HSE06 on the channel's crystal in our DFT code (8 atoms): 44 s on 16 vCPUs (Intel Xeon).", "melt, quench and vibrations of the glass with PET-MAD, 6 runs (105 atoms): 894 to 1,101 s each on 4 vCPUs (Intel Xeon).", "r²SCAN relaxation of the glass in our DFT code, 6 runs (105 atoms): 194 to 494 s each on 16 vCPUs (AMD EPYC).", "levels of the glass in our DFT code, once with HSE06 and twice with dielectric-dependent PBE0, 6 runs (105 atoms): 345 to 821 s each on 16 vCPUs (AMD EPYC, Intel Xeon).", "melt and quench of the insulator on the channel with PET-MAD, 10 runs (224 atoms): 819 to 1,244 s each on 16 vCPUs (AMD EPYC, Intel Xeon).", "r²SCAN relaxation of the stack in our DFT code, 10 runs (224 atoms): 231 to 688 s each on 16 vCPUs (AMD EPYC, Intel Xeon)."]}